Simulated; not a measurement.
{"formula": "Ti8WSn2", "space_group": "Immm", "property": "Mössbauer parameters", "of": {"nucleus": "119Sn"}, "method": {"name": "r²SCAN", "program": "dft", "known_error": "In our tests its isomer shifts missed 27 measured ones by 0.12 mm/s on average, and its splittings were typically a quarter off, and too large for tin(II)."}, "notes": ["The parameters are for atoms at rest. Velocities are for the γ ray of 23.87 keV. The splitting has the sign of eQVzz, for the excited level's tabulated quadrupole moment Q of −132 mb (Stone, IAEA, INDC(NDS)-0833, 2021).", "The hyperfine field rests on the calculated magnetic order, leaves out its orbital and dipolar parts, and isn't given as a value. At Sb in Pd₂MnSb it was 15% too large (Phys. Rev. C 13, OSTI 7362589).", "The isomer shift is against CaSnO₃ or SnO₂, from the density at the nucleus by a straight line that is fitted to the measured shifts of 27 sites. How well it ranks similar crystals hasn't been tested.", "Spin–orbit coupling is left out, which can move the gradients at and beside W and Sn. In our tests it moved some heavy elements' by next to nothing, and Bi's in Bi₂Se₃ by over half.", "The gradients are those of the magnetic state, whose order, uneven filling of the orbitals or slight distortion can give a site a gradient or an asymmetry that the structure's symmetry forbids.", "Where the asymmetry is near 1, the signs and Vzz's axis say little.", "The remaining notes are on the crystal's structure and ground state.", "r²SCAN can give a metal moments that are too large, or that the real one lacks, and can choose the wrong order."], "values": {"sites": {"Sn": {"isomer_shift_mm_per_s": 1.51, "quadrupole_splitting_mm_per_s": -0.43, "Vzz_1e21_V_per_m2": 4.6, "asymmetry": 0.9, "Vzz_axis": "along b (towards a neighbouring Ti)", "contact_hyperfine_field_T": null}}}, "structure": {"cell": {"a": 4.716, "b": 6.309, "c": 13.418}, "sites": [["Ti", "4g", 0, 0.2565, 0], ["Ti", "4i", 0, 0, 0.1671], ["Ti", "8l", 0, 0.2328, 0.3645], ["W", "2b", 0, 0.5, 0.5], ["Sn", "4j", 0.5, 0, 0.3125]], "relaxed_in": "r²SCAN", "starting_structure": "a calculated one from the Alexandria database"}, "ground_state": {"method": "r²SCAN", "program": "dft", "energy_above_hull_meV_per_atom": 86, "magnetic_order": "antiferromagnetic"}, "notes_on_the_results": {"notes": ["At Sn the calculation gives a contact hyperfine field of size 3.9 T.", "By Löwdin's projections, Sn's valence shell holds 1.38 s and 3.49 p electrons, of which the p orbital along the axis of Vzz holds 1.13 electrons, and the two across it 1.18 each on average. These counts move charge from anions to cations, so they compare only between sites with like neighbours, and to about 0.03 electron. In our tests an imbalance of under 0.2 electron followed the gradient poorly. In a few test crystals an s electron was worth about +3.6 mm/s of shift, and a p electron −0.4."]}, "run_times": {"this_property": ["r²SCAN single point with electric field gradients, 2 runs (22 atoms, spin-polarised): 89 s (240 k-points) and 2.4 min (480 k-points) on 16 vCPUs (Intel Xeon).", "r²SCAN single point (22 atoms, 240 k-points, spin-polarised): 96 s on 16 vCPUs (Intel Xeon).", "Together these used 87 vCPU-minutes."]}}